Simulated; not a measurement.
{"formula": "RaPa2N4", "space_group": "Fd-3m", "property": "refractive index and optical absorption", "method": {"name": "r²SCAN by independent particles, moved to HSE06's gap, without excitons, local fields, phonons or spin–orbit coupling", "program": "dft", "known_error": "In our tests on 54 crystals with direct gaps over 1.2 eV, it missed the refractive index measured below the gap by 3% on average, while Abbe numbers were about a quarter too high, and absorption near the edge was often only half the measured."}, "notes": ["If p, d or f levels of Pa form a band edge, spin–orbit coupling mixes them, which can brighten a weak or forbidden transition, though not one that parity forbids. r²SCAN misplaces the f levels of Pa, so the transitions from or to them are unreliable.", "The onsets share the error of HSE06's gap. In our three tests on gaps that end in an empty f level, HSE06 without spin–orbit coupling lay 0 to 1.1 eV above the measured optical gap.", "The remaining notes are on the crystal's structure and ground state.", "Nearly all the compounds of Ra from which the hull is built are copies of like elements' compounds, so a missing competing phase is likelier than usual.", "Few compounds of Pa have been made, so a missing competing phase is likelier than usual.", "The gap in r²SCAN is typically 20 to 30% too narrow, by our tests.", "With spin–orbit coupling a gap in r²SCAN is usually too narrow, so it needn't be nearer the real one than the gap without."], "caution": "Some of these results are doubtful; see the notes after them.", "structure": {"origin_choice": 2, "cell": {"a": 10.246}, "sites": [["Ra", "8a", 0.125, 0.125, 0.125], ["Pa", "16d", 0.5, 0.5, 0.5], ["N", "32e", 0.2774, 0.2774, 0.2774]], "relaxed_in": "r²SCAN", "starting_structure": "a guess, made by putting other elements into another crystal's structure, with its cell estimated from like compounds, by learned potentials and a fit to DFT's volumes"}, "values": {"refractive_index_at_long_wavelengths": 2.55, "electronic_permittivity": 6.51, "refractive_index_at_589_nm": 2.7, "abbe_number": 13, "onset_of_direct_absorption_at_1_per_μm_eV": 3.65, "onset_above_band_gap_eV": 0.25, "onset_of_direct_absorption_at_10_per_μm_eV": 3.71, "direct_absorption_at_589_nm_per_μm": 0, "efficiency_of_an_ideal_solar_cell_0.5_μm_thick_by_direct_absorption_percent": 0.7}, "ground_state": {"method": "r²SCAN", "program": "dft", "energy_above_hull_meV_per_atom": 0, "magnetic_order": "none"}, "notes_on_the_results": {"notes": ["Every transition is moved up by 0.78 eV, which makes the least direct gap 3.39 eV, as in HSE06. That is also its band gap.", "The transition across r²SCAN's least direct gap, at Γ, is forbidden or nearly so: its Kane energy 2|p|²/m is under 0.01 eV. The first transition at that point whose mean Kane energy is 1 eV or more lies 0.72 eV higher.", "Up to 10 eV, the mean ε₂, smoothed by 0.1 eV, has peaks of 9.6 at 4.2 eV, 9.5 at 6.2 eV, 6.5 at 7.3 eV and 5.4 at 8.9 eV.", "Spin–orbit coupling, which is left out, narrows the least direct gap by 0.29 eV, and may move the onsets by as much."]}, "run_times": {"this_property": ["HSE06 single point with band energies (14 atoms, 4×4×4 k-mesh, bands at 1 k-point): 88 s on 32 vCPUs (Intel Xeon).", "r²SCAN single point with independent-particle optics, 2 runs (14 atoms, 4×4×4 k-mesh): 27 s (1 k-point for the optics, 84 empty bands) and 3.1 min (111 empty bands, k·p interpolation between the k-points) on 4 vCPUs (Intel Xeon).", "Together these used 61 vCPU-minutes."]}}